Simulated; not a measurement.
{"formula": "Pr5GeSi2", "space_group": "I4/mcm", "property": "plasma frequency and Fermi velocity", "method": {"name": "r²SCAN", "program": "Our DFT code and BoltzTraP2 26.3.1", "known_error": "In our tests on 28 metals, its plasma frequencies missed the measured ones by 13% in the median and were mostly too high, most of all in the magnets Fe and FeSn, at 1.7 and 2.6 times the measured."}, "notes": ["BoltzTraP2 interpolated the bands from 851 irreducible k-points. The sums over the Fermi surface are at 300 K, without spin–orbit coupling. The plasma frequency is Drude's, unscreened. All electrons are taken to have one mean free path λ, which isn't calculated. Correlations that make electrons heavier are left out.", "These are the figures of the magnetic order that is given, and can change much with that order.", "The remaining notes are on the crystal's structure and ground state.", "Pr is calculated as trivalent, with its 4f electrons held in the core, so their moment and levels are left out. Its PAW file is pslibrary's, regenerated with an added f projector that was set by agreement with VASP.", "r²SCAN can give a metal moments that are too large, or that the real one lacks, and can choose the wrong order."], "structure": {"cell": {"a": 7.911, "c": 14.094}, "sites": [["Pr", "4c", 0, 0, 0], ["Pr", "16l", 0.1772, 0.6772, 0.1453], ["Ge", "4a", 0, 0, 0.25], ["Si", "8h", 0.3867, 0.8867, 0]], "relaxed_in": "r²SCAN", "starting_structure": "a calculated one from the Materials Project"}, "values": {"plasma_frequency_eV": 1.97, "rms_fermi_velocity_1e5_m_per_s": 2.63, "resistivity_times_mean_free_path_1e-16_ohm_m2": 35.5, "lowest_plasma_frequency_eV": 1.69, "highest_plasma_frequency_eV": 2.1, "resistivity_times_mean_free_path_along_best_axis_1e-16_ohm_m2": 31.3, "resistivity_times_mean_free_path_along_worst_axis_1e-16_ohm_m2": 48.8, "spin_polarisation_of_current_percent": 28}, "ground_state": {"method": "r²SCAN", "program": "our DFT code", "energy_above_hull_meV_per_atom": 1, "magnetic_order_without_4f_moments": "ferromagnetic"}, "notes_on_the_results": {"notes": ["The plasma frequency is 2.10 eV in the ab plane and 1.69 along c, with a root mean square of 1.97.", "The resistivity times λ is 31.3 × 10⁻¹⁶ Ω m² in the ab plane and 48.8 along c, with a harmonic mean of 35.5.", "The mean plasma frequency is 1.58 eV for the majority spin and 1.18 eV for the minority spin, which add in squares. In these sums the two spins have 0.41 and 0.18 states per eV and atom, with root-mean-square velocities of 2.52 and 2.87 × 10⁵ m/s. With one relaxation time, the current's spin polarisation is 28%, in favour of the majority spin."]}, "run_times": {"this_property": ["Our DFT code, r²SCAN single point with band energies, 10 runs (16 atoms, 200 k-points, spin-polarised): from 25 s (bands at 27 k-points) to 1.8 min (bands at 320 k-points) on 16 vCPUs (AMD EPYC), summing to 11 min.", "BoltzTraP2, band interpolation and Boltzmann transport, 5 runs (16 atoms): from 4 s (20 bands, 27 irreducible k-points) to 15 s (23 bands, 851 irreducible k-points) on 4 vCPUs, summing to 32 s.", "Together these used 3.0 vCPU-hours."]}}